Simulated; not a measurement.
{"formula": "VMoRu", "space_group": "P4/nmm", "property": "orbital make-up of the electronic states", "method": {"name": "r²SCAN, with Löwdin's projections of the states", "program": "our DFT code", "known_error": "In our tests on 61 crystals, our DFT code and VASP agreed within 0.05 eV on a centre and 1 point on a share nine times in ten, but another choice of orbitals often changes a share by 10 to 60% of itself, and typically moves a centre by 0.1 eV, or by 0.3 for an early metal's d and 0.7 for a metal's p."}, "notes": ["Our DFT code projects the states on free atoms' orbitals, made orthogonal by Löwdin's method, and our own script averages over energy, so counts and shares are approximate.", "A shell's centre is the mean energy of the middle 80% of its filled states, over all its element's atoms, and its marks are the means around their 10% and 90% points. Its count includes its share of the bonds, so a formally empty shell has one too.", "Energies are from the Fermi level, and states are counted down to −12 eV, or −17 for V 3d and Mo 4d. A shell may have gaps between its marks, so its centre is a mean and needn't be a level. Weight in a distant band can pull a mark far out, and the centre too.", "Densities of states are of both spins, and are converged to about 5%, except beside narrow peaks and in dips. Those at the Fermi level are averaged over about 0.1 eV, so beside a steep edge they take in its tail.", "The rest of the states lies in shells that aren't named, such as most elements' outer s, or in no orbital, as between the atoms. Most metals' empty p shells aren't projected on, so their neighbours' counts and shares take in part of that weight."], "values": {"filled_shells": {"V 3d": {"electrons_per_atom": 3.8, "centre_eV": -2.48, "lower_mark_eV": -4.5, "upper_mark_eV": -0.7}, "Mo 4d": {"electrons_per_atom": 5.2, "centre_eV": -2.74, "lower_mark_eV": -4.6, "upper_mark_eV": -0.9}, "Ru 4d": {"electrons_per_atom": 7.3, "centre_eV": -3.04, "lower_mark_eV": -4.8, "upper_mark_eV": -0.9}}, "states_at_the_fermi_level_per_eV_per_atom": 0.66, "mean_states_per_eV_per_atom_in_ranges_from_the_fermi_level": {"−1.5 to 0 eV": 0.84, "−0.3 to 0 eV": 0.6, "0 to 0.3 eV": 0.75, "0 to 1.5 eV": 1.08}, "shares_at_the_fermi_level_percent": {"Ru 4d": 39, "V 3d": 32, "Mo 4d": 16, "the rest": 13}, "states_at_the_fermi_level_per_eV_per_atom_of_its_element": {"V 3d": 0.64, "Mo 4d": 0.32, "Ru 4d": 0.77}}, "structure": {"origin_choice": 2, "cell": {"a": 3.032, "c": 9.271}, "sites": [["V", "2c", 0.25, 0.25, 0.2424], ["Mo", "2c", 0.25, 0.25, 0.5828], ["Ru", "2c", 0.25, 0.25, 0.8994]], "relaxed_in": "r²SCAN", "starting_structure": "a calculated one from the Alexandria database"}, "ground_state": {"method": "r²SCAN", "program": "our DFT code", "energy_above_hull_meV_per_atom": 85, "magnetic_order": "none"}, "notes_on_the_results": {"notes": ["Within 1.5 eV of the Fermi level the density of states, per eV and atom and averaged over about 0.1 eV, is highest (1.90) at the upper end of that range. Within 1.5 eV of the Fermi level it is lowest (0.54) at −0.35 eV."]}, "run_times": {"this_property": ["Our DFT code, r²SCAN single point with density of states (6 atoms, 576 k-points, 3,388-point k-mesh for the density of states): 22 s on 4 vCPUs (AMD EPYC)."]}}